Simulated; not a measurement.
{"formula": "Li3Co3(PO4)4", "space_group": "P1", "property": "electric field gradients and quadrupole couplings", "method": {"name": "r²SCAN+U (U = 2.3 eV on Co)", "program": "dft", "known_error": "In our tests on 74 crystals, none a known magnet or with a U, 83 quadrupole couplings lay typically 10% from the measured ones, but small ones can be far off, and in four salts with nearly degenerate d orbitals Fe's Mössbauer splittings were mostly 1.6 to 3 times too large."}, "notes": ["The gradients are for atoms at rest. Vzz is the tensor's principal value of largest size. A coupling is the size of eQVzz/h, for the isotope's tabulated quadrupole moment Q (Stone, IAEA, INDC(NDS)-0833, 2021). A site's number counts its element's sites in the structure's order.", "The gradients are those of the magnetic state, whose order, uneven filling of the orbitals or slight distortion can give a site a gradient or an asymmetry that the structure's symmetry forbids. Where it makes a site's atoms differ, the largest is given. An NQR line leaves out the hyperfine field of that order, which would split it.", "The remaining notes are on the crystal's structure and ground state.", "In our tests on oxides, the gap in r²SCAN with a U missed measured ones by 0.5 eV on average, and was about as often too wide as too narrow.", "r²SCAN+U can choose the wrong magnetic order, or give one to a crystal that really has none."], "caution": "Some of these results are doubtful; see the notes after them.", "values": {"sites": {"Li1": {"Vzz_1e21_V_per_m2": -0.138, "asymmetry": 0.29, "isotope": "7Li", "quadrupole_coupling_size_MHz": 0.133, "highest_NQR_line_MHz": 0.068}, "Li2": {"Vzz_1e21_V_per_m2": 0.094, "asymmetry": 0.7, "isotope": "7Li", "quadrupole_coupling_size_MHz": 0.091, "highest_NQR_line_MHz": 0.049}, "Li3": {"Vzz_1e21_V_per_m2": 0.099, "asymmetry": 0.97, "isotope": "7Li", "quadrupole_coupling_size_MHz": 0.095, "highest_NQR_line_MHz": 0.055}, "Co1": {"Vzz_1e21_V_per_m2": 18.3, "asymmetry": 0.29, "Vzz_axis": "at 17° to its shortest bond (to O)", "isotope": "59Co", "quadrupole_coupling_size_MHz": 186, "highest_NQR_line_MHz": 39.5}, "Co2": {"Vzz_1e21_V_per_m2": -6.14, "asymmetry": 0.65, "Vzz_axis": "at 15° to its shortest bond (to O)", "isotope": "59Co", "quadrupole_coupling_size_MHz": 62.4, "highest_NQR_line_MHz": 12.8}, "Co3": {"Vzz_1e21_V_per_m2": 18.7, "asymmetry": 0.12, "Vzz_axis": "towards a neighbouring O", "isotope": "59Co", "quadrupole_coupling_size_MHz": 190, "highest_NQR_line_MHz": 40.6}, "P1": {"Vzz_1e21_V_per_m2": -4.56, "asymmetry": 0.94}, "P2": {"Vzz_1e21_V_per_m2": -2.75, "asymmetry": 0.5}, "P3": {"Vzz_1e21_V_per_m2": 1.05, "asymmetry": 0.46}, "P4": {"Vzz_1e21_V_per_m2": 1.19, "asymmetry": 0.37}, "O1": {"Vzz_1e21_V_per_m2": 7.11, "asymmetry": 0.55, "isotope": "17O", "quadrupole_coupling_size_MHz": 4.4, "highest_NQR_line_MHz": 1.26}, "O2": {"Vzz_1e21_V_per_m2": 9.15, "asymmetry": 0.13, "isotope": "17O", "quadrupole_coupling_size_MHz": 5.66, "highest_NQR_line_MHz": 1.69}, "O3": {"Vzz_1e21_V_per_m2": 7.28, "asymmetry": 0.12, "isotope": "17O", "quadrupole_coupling_size_MHz": 4.51, "highest_NQR_line_MHz": 1.35}, "O4": {"Vzz_1e21_V_per_m2": -9.62, "asymmetry": 0.43, "isotope": "17O", "quadrupole_coupling_size_MHz": 5.95, "highest_NQR_line_MHz": 1.73}, "O5": {"Vzz_1e21_V_per_m2": -10.5, "asymmetry": 0.3, "isotope": "17O", "quadrupole_coupling_size_MHz": 6.53, "highest_NQR_line_MHz": 1.92}, "O6": {"Vzz_1e21_V_per_m2": 9.3, "asymmetry": 0.46, "isotope": "17O", "quadrupole_coupling_size_MHz": 5.76, "highest_NQR_line_MHz": 1.66}, "O7": {"Vzz_1e21_V_per_m2": 9.88, "asymmetry": 0.03, "isotope": "17O", "quadrupole_coupling_size_MHz": 6.12, "highest_NQR_line_MHz": 1.83}, "O8": {"Vzz_1e21_V_per_m2": 8.76, "asymmetry": 0.4, "isotope": "17O", "quadrupole_coupling_size_MHz": 5.42, "highest_NQR_line_MHz": 1.58}, "O9": {"Vzz_1e21_V_per_m2": 9.25, "asymmetry": 0.54, "isotope": "17O", "quadrupole_coupling_size_MHz": 5.73, "highest_NQR_line_MHz": 1.63}, "O10": {"Vzz_1e21_V_per_m2": 9.94, "asymmetry": 0.32, "isotope": "17O", "quadrupole_coupling_size_MHz": 6.15, "highest_NQR_line_MHz": 1.81}, "O11": {"Vzz_1e21_V_per_m2": 9.81, "asymmetry": 0.31, "isotope": "17O", "quadrupole_coupling_size_MHz": 6.07, "highest_NQR_line_MHz": 1.79}, "O12": {"Vzz_1e21_V_per_m2": 11.0, "asymmetry": 0.59, "isotope": "17O", "quadrupole_coupling_size_MHz": 6.83, "highest_NQR_line_MHz": 1.93}, "O13": {"Vzz_1e21_V_per_m2": 8.91, "asymmetry": 0.95, "isotope": "17O", "quadrupole_coupling_size_MHz": 5.51, "highest_NQR_line_MHz": 1.47}, "O14": {"Vzz_1e21_V_per_m2": 9.6, "asymmetry": 0.16, "isotope": "17O", "quadrupole_coupling_size_MHz": 5.94, "highest_NQR_line_MHz": 1.77}, "O15": {"Vzz_1e21_V_per_m2": 9.55, "asymmetry": 0.4, "isotope": "17O", "quadrupole_coupling_size_MHz": 5.91, "highest_NQR_line_MHz": 1.72}, "O16": {"Vzz_1e21_V_per_m2": 9.71, "asymmetry": 0.37, "isotope": "17O", "quadrupole_coupling_size_MHz": 6.01, "highest_NQR_line_MHz": 1.76}}}, "structure": {"cell": {"a": 5.034, "b": 7.507, "c": 7.801, "alpha": 88.13, "beta": 89.48, "gamma": 86.64}, "sites": [["Li", "1a", 0, 0, 0], ["Li", "1a", 0.1823, 0.8163, 0.729], ["Li", "1a", 0.7035, 0.3043, 0.5025], ["Co", "1a", 0.0868, 0.9307, 0.3755], ["Co", "1a", 0.4622, 0.5068, 0.2315], ["Co", "1a", 0.5938, 0.4005, 0.8504], ["P", "1a", 0.0404, 0.6029, 0.061], ["P", "1a", 0.1357, 0.2132, 0.6709], ["P", "1a", 0.5536, 0.1063, 0.1684], ["P", "1a", 0.6225, 0.7143, 0.5559], ["O", "1a", 0.032, 0.7546, 0.9358], ["O", "1a", 0.0481, 0.1609, 0.4879], ["O", "1a", 0.1457, 0.0556, 0.7926], ["O", "1a", 0.1459, 0.6546, 0.2425], ["O", "1a", 0.2725, 0.4563, 0.027], ["O", "1a", 0.2838, 0.0194, 0.1748], ["O", "1a", 0.4076, 0.8587, 0.5095], ["O", "1a", 0.4093, 0.2967, 0.6612], ["O", "1a", 0.5398, 0.2632, 0.2914], ["O", "1a", 0.5506, 0.6392, 0.7365], ["O", "1a", 0.6281, 0.1743, 0.9863], ["O", "1a", 0.6358, 0.5594, 0.4293], ["O", "1a", 0.7726, 0.5148, 0.071], ["O", "1a", 0.7733, 0.9668, 0.2236], ["O", "1a", 0.8973, 0.7946, 0.5522], ["O", "1a", 0.9257, 0.3604, 0.7233]], "relaxed_in": "r²SCAN+U (U = 2.3 eV on Co)", "starting_structure": "a calculated one from the Alexandria database"}, "ground_state": {"method": "r²SCAN+U", "program": "dft", "energy_above_hull_meV_per_atom": 43, "magnetic_order": "ferrimagnetic", "kind_of_order_is_decided_in_this_method": false}, "notes_on_the_results": {"notes": ["By Löwdin's projections, Co1's d orbitals hold 6.81 electrons, and dxy + dx²−y² − (dxz + dyz)/2 − dz² is +0.68, with z along the axis of Vzz; Co2's d orbitals hold 7.09 electrons, and dxy + dx²−y² − (dxz + dyz)/2 − dz² is −0.16, with z along the axis of Vzz; Co3's d orbitals hold 6.82 electrons, and dxy + dx²−y² − (dxz + dyz)/2 − dz² is +0.70, with z along the axis of Vzz. These counts move charge from anions to cations, so they compare only between sites with like neighbours, and to about 0.03 electron. A positive imbalance makes Vzz more positive, but uneven p orbitals, which aren't counted, often outweigh it.", "Where the asymmetry is near 1, Vzz's sign and axis say little.", "The remaining notes are on the crystal's structure and ground state.", "Started from a learned potential's guess instead, DFT relaxes the crystal into another form, with space group P1 and 11.50 Å³ per atom, which is 4 meV per atom lower.", "Another structure of this formula, one from the Materials Project in space group P2_1, lies 7 meV per atom below the crystal.", "The electrons with a U may settle in several states, and this is the lowest that a search found in this cell."]}, "run_times": {"this_property": ["r²SCAN+U single point with electric field gradients (26 atoms, 144 k-points, spin-polarised): 2.4 min on 16 vCPUs (Intel Xeon).", "r²SCAN+U single point (26 atoms, 144 k-points, spin-polarised): 3.1 min on 16 vCPUs (Intel Xeon).", "Together these used 87 vCPU-minutes."]}}